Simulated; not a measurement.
{"formula": "FeIrAl2", "space_group": "Fm-3m", "property": "Mössbauer parameters", "of": {"nucleus": "193Ir"}, "method": {"name": "r²SCAN", "program": "dft", "known_error": "These runs use the DFT code's usual PAW data, as the ground state did."}, "notes": ["The hyperfine field rests on the calculated magnetic order, leaves out its orbital and dipolar parts, which can be as large, and isn't given as a value. It has hardly been tested at this nucleus, and may be several times off.", "Spin–orbit coupling is left out, which can move the gradients at and beside Ir. In our tests it moved some heavy elements' by next to nothing, and Bi's in Bi₂Se₃ by over half.", "The gradients are those of the magnetic state, whose order, uneven filling of the orbitals or slight distortion can give a site a gradient or an asymmetry that the structure's symmetry forbids.", "The remaining notes are on the crystal's structure and ground state.", "r²SCAN puts the magnetic metals Cr, Fe and Co too low in energy beside many of their compounds, so one that has been made can seem unstable, most of all where that element is among its competing phases.", "r²SCAN can give a metal moments that are too large, or that the real one lacks, and can choose the wrong order."], "values": {"sites": {"Ir": {"isomer_shift_mm_per_s": 0.45, "quadrupole_splitting_mm_per_s": -0.23, "Vzz_1e21_V_per_m2": -1.46, "asymmetry": 0, "Vzz_axis": "along ⟨111⟩ (towards a neighbouring Al)", "contact_hyperfine_field_T": null}}}, "structure": {"cell": {"a": 5.88}, "sites": [["Fe", "4a", 0, 0, 0], ["Ir", "4b", 0.5, 0.5, 0.5], ["Al", "8c", 0.25, 0.25, 0.25]], "relaxed_in": "r²SCAN", "starting_structure": "a calculated one from the Open Quantum Materials Database"}, "ground_state": {"method": "r²SCAN", "program": "dft", "energy_above_hull_meV_per_atom": 40, "magnetic_order": "antiferromagnetic"}, "notes_on_the_results": {"notes": ["The parameters are for atoms at rest. Velocities are for the γ ray of 73 keV. The splitting has the sign of eQVzz, for the ground level's tabulated quadrupole moment Q of +751 mb (Stone, IAEA, INDC(NDS)-0833, 2021).", "At Ir the calculation gives a contact hyperfine field of zero.", "By Löwdin's projections in the DFT code, Ir's d orbitals hold 8.24 electrons, and dxy + dx²−y² − (dxz + dyz)/2 − dz² is −0.01, with z along the axis of Vzz. These counts move charge from anions to cations, so they compare only between sites with like neighbours, and to about 0.03 electron. A positive imbalance makes Vzz more positive, but uneven p orbitals, which aren't counted, often outweigh it.", "The isomer shift is against Ir metal, from the density at the nucleus by a straight line that is fitted to the measured shifts of 7 sites. So few sites make the known error itself unsure, and five of them are complex ions, which we calculated in salts of our own choice.", "The structure's symmetry would allow no gradient at Ir, but the magnetic order, or a distortion too slight to be shown, breaks that symmetry."]}, "run_times": {"this_property": ["r²SCAN single point with electric field gradients (8 atoms, 4,000 k-points, spin-polarised): 33 s on 16 vCPUs (Intel Xeon).", "r²SCAN single point with electric field gradients on a coarser k-mesh as a check (8 atoms, 2,048 k-points, spin-polarised): 1.7 min on 4 vCPUs (Intel Xeon).", "r²SCAN single point (8 atoms, 864 k-points, spin-polarised): 44 s on 4 vCPUs (AMD EPYC).", "Together these used 18 vCPU-minutes."]}}